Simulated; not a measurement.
{"formula": "Sr3Si2As4", "space_group": "C2/c", "property": "point defect", "of": {"defect": "O on As's site", "site": ["As", "8f", 0.245, 0.4334, 0.2523]}, "method": {"name": "r²SCAN+rVV10 supercell at one k-point, searched from several starting structures in PBEsol, corrected for its size, and set against HSE06's band edges", "program": "VASP 6.6.1, with our DFT code for the band edges and the permittivity, and pydefect 0.10.1 for the correction", "known_error": "Twenty donors' levels were 0.15 eV from measured ones on average, but the seven deeper than 0.1 eV were 0.4 off and the worst 1.4; formation energies were 0.5 eV off for Schottky and Frenkel pairs, nearly all in halides, and a like calculation of neutral oxygen vacancies was 0.8 eV off."}, "notes": ["Charges from +1 to −1 were calculated, in a supercell of 54 atoms whose images lie 10.5 Å apart. There, at one mean-value k-point, away from Γ, VASP relaxed eleven defect structures with PBEsol, and then, with r²SCAN+rVV10, the best at each charge that the defect held. A relaxation stops, often at its first step in the second functional, once it is predicted to gain under 4 meV more in the first or 8 meV in the second, and that gain is counted. One that runs out of steps may have up to 50 meV left. The size correction (after Kumagai and Oba) uses a static permittivity of 13.2 to 15.1 by axis. Of two sites it is on the one that is lowest at a charge of +1, by 0.23 eV in PBEsol. Its other charges were started only there, and on another site its levels may differ.", "O₂ is taken as no richer than at 1000 K and 1 bar, and all else is at 0 K.", "Only the nearest neighbours are listed, so longer bonds may be left out.", "The remaining notes are on the crystal's structure and ground state.", "The gap in r²SCAN+rVV10 is typically 20 to 30% too narrow, by our tests."], "values": {"host_band_gap_eV": 1.49, "stable_charges": [1, 0], "transition_levels": [{"charges": "+1/0", "above_valence_band_eV": 1.47, "below_conduction_band_eV": 0.03, "kind": "shallow donor"}], "formation_energy_with_fermi_level_at_valence_band_top_eV": {"+1": 0.72, "0": 2.18, "-1": 3.99}, "formation_energy_with_fermi_level_in_mid_gap_eV": 1.46, "growth_for_these_energies": {"favours_the_defect": "most", "chemical_potentials_from_elements_at_0_K_eV": {"O": -4.86, "As": -0.74}, "in_equilibrium_with": ["elemental Si", "solid Sr₄SiAs₄ from the Materials Project", "solid Sr₂SiO₄ from the Materials Project"]}}, "structure": {"cell": {"a": 9.197, "b": 16.824, "c": 7.373, "beta": 122.49}, "sites": [["Sr", "4e", 0, 0.0582, 0.25], ["Sr", "4e", 0, 0.5655, 0.25], ["Sr", "4e", 0, 0.8136, 0.25], ["Si", "8f", 0.1514, 0.3209, 0.3441], ["As", "8f", 0.245, 0.4334, 0.2523], ["As", "8f", 0.2467, 0.1968, 0.2816]], "relaxed_in": "r²SCAN+rVV10", "starting_structure": "a measured one from the Crystallography Open Database"}, "ground_state": {"method": "r²SCAN+rVV10", "program": "our DFT code", "energy_above_hull_meV_per_atom": 0, "magnetic_order": "none"}, "notes_on_the_results": {"notes": ["Aligned by the mean electrostatic potential, HSE06's valence-band top lies 0.21 eV below r²SCAN+rVV10's, and its conduction-band bottom 0.12 eV above r²SCAN+rVV10's, whose gap is 1.16 eV with the supercell's settings. Unless it is said below, a deep level stays put while those edges move, so its depth changes by that edge's shift.", "The level (+1/0) is shallow: no deeper state of its electron was found by a search that began in PBEsol, and a hydrogen-like model with a calculated band mass of 0.41 free-electron masses binds it by roughly 0.027 eV. No negative state was found to be stable in the gap (though the crossing (+1/−1) lies only 0.14 eV inside the conduction band).", "At a charge of +1, it has 1 Si at 1.66 Å, where As had 1 Si at 2.33 Å, and lies 0.9 Å off the site.", "At a charge of −1 it or the atoms near it can rearrange, but the best such structure that was found misses being stable by 0.31 eV where it comes nearest: it has 4 Sr at 2.39 to 2.50 Å, where As had 1 Si at 2.33 Å (of which 1 Si is now 3.34 Å away), and lies 1.0 Å off the site, and one Sr atom has moved 1.0 Å towards the defect's site."]}, "run_times": {"this_property": ["Our DFT code, r²SCAN single point (18 atoms, 3×3×3 k-mesh): 10 s on 4 vCPUs (AMD EPYC).", "Our DFT code, r²SCAN single point (18 atoms, 90 k-points): 10 s on 16 vCPUs (AMD EPYC).", "Our DFT code, r²SCAN single point with band energies (18 atoms, 3×3×3 k-mesh, bands at 66 k-points): 15 s on 16 vCPUs (AMD EPYC).", "Our DFT code, r²SCAN single point with band energies, 2 runs (18 atoms): 11 s (3×3×3 k-mesh, bands at 5 k-points) and 20 s (40 k-points, bands at 4 k-points) on 4 vCPUs (AMD EPYC).", "Our DFT code, HSE06 single point with band energies (18 atoms, 36 k-points, bands at 5 k-points): 3.0 min on 32 vCPUs (AMD EPYC).", "Our DFT code, r²SCAN DFPT Γ-point phonons, permittivity and Born charges with their ground state (18 atoms, 48 k-points, further k-points of its own for the field's response): 3.0 min on 16 vCPUs (AMD EPYC).", "pydefect, finite-size charge corrections, 13 runs: 2 to 5 s each on 4 vCPUs, summing to 43 s.", "Its runs, timed or not, include those on the perfect crystal, and any on an element, but not those behind its hull of competing phases."]}}